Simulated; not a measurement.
{"formula": "RuOsSb4", "space_group": "P2/m", "property": "Bader charges", "method": {"name": "r²SCAN, with Bader's analysis of the density", "program": "our DFT code", "known_error": "In our tests on over 100 crystals, our DFT code's and VASP's mean charges of an element differed by 0.01 e in the median, and by about 0.3 e at most, in perchlorates, where our DFT code's match a calculation with all the electrons."}, "notes": ["A Bader charge is not an oxidation state: in a salt it's usually smaller, and in an alloy it also counts how the atoms share the space.", "Our own script averages the atoms' charges, and gives any maximum of the density on a bond between two like atoms of a non-metal or metalloid to those atoms.", "The values leave out spin–orbit coupling."], "caution": "The crystal's structure or ground state is in some doubt; see the notes after the results.", "structure": {"cell": {"a": 5.972, "b": 3.229, "c": 6.719, "beta": 90.07}, "sites": [["Ru", "1a", 0, 0, 0], ["Os", "1h", 0.5, 0.5, 0.5], ["Sb", "2m", 0.1819, 0, 0.6416], ["Sb", "2n", 0.3174, 0.5, 0.1408]], "relaxed_in": "r²SCAN", "starting_structure": "a calculated one from the Open Quantum Materials Database"}, "values": {"mean_charges_e": {"Ru": -0.39, "Os": -0.58, "Sb": 0.24}, "mean_basin_volumes_Å3": {"Ru": 18.4, "Os": 20.4, "Sb": 22.7}}, "ground_state": {"method": "r²SCAN", "program": "our DFT code", "energy_above_hull_meV_per_atom": 0, "magnetic_order": "none"}, "notes_on_the_results": {"notes": ["The remaining notes are on the crystal's structure and ground state.", "In r²SCAN, a gap as narrow as this crystal's is often half the real one, or less."]}, "run_times": {"this_property": ["Our DFT code, r²SCAN single point with Bader charges (6 atoms, 300 k-points): 33 s on 4 vCPUs (Intel Xeon)."]}}